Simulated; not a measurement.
{"formula": "AgAuF6", "space_group": "R-3", "property": "large polarons", "method": {"name": "r²SCAN, by Fröhlich's model and Feynman's solution of it, from the band masses, the Born charges and the vibrations at Γ", "program": "dft", "known_error": "In our tests on six simple semiconductors and halides, the electrons' coupling lay within 20% of the value that follows from measurements in five (listed by Devreese, arXiv:cond-mat/0004497) and was half of it in CuCl (whose measured phonon we took from memory), and holes, edges of d or f bands and compounds of Pb, Bi or Po weren't tested."}, "notes": ["Spin–orbit coupling is left out. Where an edge is made of the levels of Au, other than s levels, it can change that carrier's mass severalfold, and the other values change with the mass.", "Masses are in electron masses, at the polar phonons' energy from each band edge, and α is the Fröhlich coupling. The model leaves out short-range forces, which can trap a carrier whatever its α.", "Here k is in the reciprocal vectors of the cell that is given.", "The remaining notes are on the crystal's structure and ground state.", "r²SCAN puts Cu's and Ag's filled d levels too high, so such a compound's gap is typically 1 to 2 eV too narrow, and can close."], "caution": "Some of these results are doubtful; see the notes after them.", "structure": {"cell": {"a": 5.664, "c": 14.55}, "sites": [["Ag", "3a", 0, 0, 0], ["Au", "3b", 0, 0, 0.5], ["F", "18f", 0.023, 0.4284, 0.2445]], "relaxed_in": "r²SCAN", "starting_structure": "a calculated one from the Alexandria database"}, "values": {"electron_frohlich_coupling": 0.403, "electron_polaron_binding_meV": 12, "electron_polaron_mass_m_e": 1.4, "hole_frohlich_coupling": null, "hole_polaron_binding_meV": null, "hole_polaron_mass_m_e": null, "mean_longitudinal_polar_phonon_meV": 30}, "ground_state": {"method": "r²SCAN", "program": "dft", "energy_above_hull_meV_per_atom": 0, "magnetic_order": "none"}, "notes_on_the_results": {"notes": ["ε∞ is 10.87 and ε₀ is 13.3, and 1/ε∞ − 1/ε₀, as a mean over directions, is 0.0167. The longitudinal polar modes that screen most lie between 19 and 73 meV. One mean stands for them only roughly.", "Electrons, at a point near k = (0, 0.4, 0.8): the conductivity mass is 1.3, and α uses ⟨√m⟩² = 1.2. Summed over the polar modes, α is 0.40, and with a mean phonon of 30 meV the length √(ħ/2mω) is 10.2 Å. The polaron is bound by 12.2 meV, and its mass is 1.4.", "Holes, at the zone-boundary point k = (0.5, 0, 0.5): the conductivity mass is 0.62, and α uses ⟨√m⟩² = 1.1. Summed over the polar modes, α is 0.37, and with a mean phonon of 30 meV the length √(ħ/2mω) is 10.9 Å. The polaron is bound by 11.3 meV, and its mass is 0.71. With the band's anisotropy, the coupling adds to the polaron's mass, to first order, as α = 0.77 would in a round band. By direction and band, the masses run from about 0.27 to 27 or more, so one mass stands for them only roughly. The conductivity mass and the polaron's mass are unsure, since they depend on how the band is interpolated and averaged between the calculated directions. None of these numbers for the holes counts as a value, since in some directions their band turns back short of the energy at which its mass is fitted, so that the fitted masses jump from one direction to the next, and since in r²SCAN another valley at the zone-boundary point k = (0, 0, 1.5), or a flat stretch of the band, lies within 0.05 eV of their edge, and the model leaves that out.", "Each band within 0.12 eV of an edge is calculated out to 0.4 Å⁻¹ from it, and interpolated smoothly between the calculated directions. The conductivity mass is from the carriers' mean squared speed in those bands, by Boltzmann's weights. Their kT is set to two fifths of the phonons' energy, so that a parabolic band's current would be carried at that energy.", "For the coupling and the range of masses, a band is taken as a parabola in each direction, which understates α and the polaron's mass where it flattens further out. Where it doesn't reach the phonons' energy, the parabola is fitted where it comes nearest to that, and is rough. In the coupling, a split-off band counts by its Boltzmann factor at 300 K, or is left out if it's over 0.04 eV away and flat in some direction. A polaron's mass is the conductivity mass times the factor that Feynman's whole solution gives for the ellipsoid that best fits its band.", "With so narrow a calculated gap, ε∞ and a light band's mass can be far off, and the polarons' values with them."]}, "run_times": {"this_property": ["r²SCAN DFPT Γ-point phonons, permittivity and Born charges with their ground state (8 atoms, 196 k-points, 12×12×12 k-mesh for the density and further k-points of its own for the field's response): 2.0 min on 16 vCPUs (AMD EPYC).", "r²SCAN single point with band energies, 2 runs (8 atoms, 196 k-points): 5 s (bands at 189 k-points) and 8 s (bands at 392 k-points) on 16 vCPUs.", "r²SCAN single point with band energies, 2 runs (8 atoms, 196 k-points): 7 s (bands at 1 k-point) and 8 s (bands at 15 k-points) on 4 vCPUs (AMD EPYC).", "r²SCAN single point with band energies, 5 runs (8 atoms, 196 k-points): from 8 s (bands at 15 k-points) to 15 s (bands at 4 k-points) on 4 vCPUs (Intel Xeon), summing to 64 s.", "Together these used 41 vCPU-minutes."]}}